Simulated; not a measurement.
{"formula": "NiPd14Pt", "space_group": "Amm2", "property": "magnetic ground state among collinear orders", "method": {"name": "r²SCAN", "program": "dft", "known_error": "On metals of V to Ni other than oxides and halides in our tests, it told rightly whether a magnet has a net moment or is an antiferromagnet in 82 of 96, made strong magnets' net moments 14% too large on average, and gave moments to 13 of 22 that have no magnetic order. Its competing phases and elements may have used any of our builds. Put on one zero, their energies agreed within 0.13 meV per atom in nine of ten, but about one magnetic run in fifty ended in another state."}, "notes": ["The moments are spins alone, and a site's is that within a sphere whose radius is about 0.4 of its atom's shortest bond.", "A label such as Pd1 counts that element's sites, in the structure's order.", "The values with spin–orbit coupling rest on a further run, with no atom moved and the spins started along c. All the others leave it out.", "Moments that are too large can reverse the polarisation's sign, as they do in iron.", "In our tests r²SCAN made most magnetic metals' net moments too large, a few by over half. A weak moment can be several times too large, and even a large one may not be real."], "caution": "Some of these results are doubtful; see the notes after them.", "structure": {"cell": {"a": 9.051, "b": 5.494, "c": 9.534}, "sites": [["Ni", "2a", 0, 0, 0], ["Pd", "2b", 0.5, 0, 0.1648], ["Pd", "2b", 0.5, 0, 0.6648], ["Pd", "4c", 0.2476, 0, 0.8334], ["Pd", "4c", 0.2501, 0, 0.3323], ["Pd", "4d", 0, 0.2493, 0.2498], ["Pd", "4e", 0.5, 0.2493, 0.9152], ["Pd", "8f", 0.2458, 0.2483, 0.0812], ["Pt", "2a", 0, 0, 0.4989]], "relaxed_in": "r²SCAN", "starting_structure": "a calculated one from the Alexandria database"}, "values": {"magnetic_order": "ferromagnetic", "kind_of_order_is_decided_in_this_method": true, "net_moment_μB_per_formula_unit": 7.14, "magnetisation_T": 0.35, "site_moments_μB": {"Ni": 1.28, "Pd1": 0.43, "Pd2": 0.4, "Pd3": 0.41, "Pd4": 0.39, "Pd5": 0.4, "Pd6": 0.44, "Pd7": 0.4, "Pt": 0.51}, "spin_polarisation_at_fermi_level_percent": -70, "with_spin_orbit": {"sizes_of_spin_moments_μB": {"Ni": 1.26, "Pd": 0.37, "Pt": 0.43}, "net_spin_moment_μB_per_formula_unit": 6.48}, "without_it_on_the_same_k_points": {"sizes_of_spin_moments_μB": {"Ni": 1.28, "Pd": 0.39, "Pt": 0.49}, "net_spin_moment_μB_per_formula_unit": 6.89}, "list_of_orders": [{"order": "parallel spins", "energy_meV_per_magnetic_atom": 0}, {"order": "spins opposed in half of the Ni–Pt pairs at 2.75 Å, none of the Ni–Ni pairs at 5.50 Å and all at 9.06 Å (0.2 to 0.5 μB on Pt)", "energy_meV_per_magnetic_atom": 89}, {"order": "spins opposed in half of the Ni–Pt pairs at 2.75 Å, 2/3 of the Ni–Ni pairs at 5.50 Å and all at 9.06 Å (0.4 μB on Pt)", "energy_meV_per_magnetic_atom": 100}]}, "ground_state": {"method": "r²SCAN", "program": "dft", "energy_above_hull_meV_per_atom": 25}, "notes_on_the_results": {"notes": ["By their coarse meshes of k-points, the list's energies can be several meV off.", "The polarisation is averaged over about 0.1 eV, and is negative since it favours the minority spin.", "This is the lowest state found from 15 collinear starts. The list's distances and energies, per Ni, are from rougher runs with fewer k-points, on the structure relaxed from parallel spins. With the full k-points, and relaxed only where that promised a gain, the best other state lies 92 meV per Ni higher. Most of the moment lies outside the spheres of the atoms that count as magnetic, so these energies aren't couplings between those atoms' spins. The list leaves out further states, from +153 up."]}}